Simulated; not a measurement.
{"formula": "SrNb2Ir2", "space_group": "I4/mmm", "property": "plasma frequency and Fermi velocity", "method": {"name": "r²SCAN", "program": "The DFT code and BoltzTraP2 26.3.1", "known_error": "In our tests on 28 metals, its plasma frequencies missed the measured ones by 13% in the median and were mostly too high, most of all in the magnets Fe and FeSn, at 1.7 and 2.6 times the measured."}, "notes": ["BoltzTraP2 interpolated the bands from 180 irreducible k-points. The sums over the Fermi surface are at 300 K, without spin–orbit coupling. The plasma frequency is Drude's, unscreened. All electrons are taken to have one mean free path λ, which isn't calculated. Correlations that make electrons heavier are left out."], "values": {"plasma_frequency_eV": 3.63, "rms_fermi_velocity_1e5_m_per_s": 4.5, "resistivity_times_mean_free_path_1e-16_ohm_m2": 17.7, "lowest_plasma_frequency_eV": 2.97, "highest_plasma_frequency_eV": 3.91, "resistivity_times_mean_free_path_along_best_axis_1e-16_ohm_m2": 15.6, "resistivity_times_mean_free_path_along_worst_axis_1e-16_ohm_m2": 24.5}, "structure": {"cell": {"a": 4.498, "c": 10.524}, "sites": [["Sr", "2a", 0, 0, 0], ["Nb", "4d", 0, 0.5, 0.25], ["Ir", "4e", 0, 0, 0.3719]], "relaxed_in": "r²SCAN", "starting_structure": "a calculated one from the Alexandria database"}, "ground_state": {"method": "r²SCAN", "program": "dft", "energy_above_hull_meV_per_atom": 0, "magnetic_order": "none"}, "notes_on_the_results": {"notes": ["The plasma frequency is 3.91 eV in the ab plane and 2.97 along c, with a root mean square of 3.63. On their own k-mesh, these sums have 0.53 states per eV and atom at the Fermi level.", "The resistivity times λ is 15.6 × 10⁻¹⁶ Ω m² in the ab plane and 24.5 along c, with a harmonic mean of 17.7."]}, "run_times": {"this_property": ["r²SCAN single point with band energies, 3 runs (5 atoms, 400 k-points): from 11 s (bands at 89 k-points) to 23 s (bands at 320 k-points) on 4 vCPUs (AMD EPYC), summing to 48 s.", "BoltzTraP2, band interpolation and Boltzmann transport, 2 runs (5 atoms, 4 bands): 5 s (180 irreducible k-points) and 6 s (89 irreducible k-points) on 4 vCPUs (AMD EPYC).", "Together these used 3.9 vCPU-minutes."]}}